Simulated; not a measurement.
{"material": "amorphous SiO₂/largely crystalline HfO₂ with an oxide layer of 75% Na and 25% Dy", "family": "dipole layers between amorphous silica and largely crystalline hafnia", "design": {"dopant": "Na", "codopant": "Dy", "share": 25}, "added_cations_1e14_per_cm2": {"Dy": 1.81, "Na": 5.44}, "method": "Learned potentials made this structure. NEP89 quenched the two films, and PET-MAD relaxed them, and then, with every mass set to 25 u, melted the middle of the stack at 5000 K, held it at 3200 K for 4.5 ps, cooled it to 1400 K in 9 ps and then to 100 K, and relaxed it. r²SCAN in our DFT code at 500 eV (PAW, Γ point, dipole correction) then relaxed it for up to 12 steps, towards 0.12 eV/Å. Atoms tagged 0 stayed where the potentials put them, and those tagged 2 moved as one body. The undoped stacks' and crystalline oxides' values were calculated beforehand in our DFT code, with the same PAW files. A threshold shift is the vacuum step of a blank, which is the same stack with a layer of HfO₂, less this stack's. The learned potential is poor for open 4f shells, so it melted Y in place of Dy, and only the DFT relaxation tells the two apart. There Dy is trivalent, with its 4f electrons held in the core, so their levels are left out of the gap.", "check_against_measurements": "This method missed its check: for six elements, differences between mean shifts were 0.32 V off, where 0.25 was allowed and predicting no change gives 0.44. That supports a large change's direction, and not its size. The other quantities are unchecked. Measured with Dy alone, in other stacks: about −0.25 V from a 1 nm cap, of which an unknown share reached the interface (Van Elshocht et al., Journal of Vacuum Science and Technology B 27, 209, 2009). No measured shift was compared for Na.", "limits": "There is no silicon channel, gate metal or fixed charge, and the layer was put at the interface by hand. The potentials have no explicit long-range electrostatics. PET-MAD's energies favour large dipoles more than r²SCAN's do, so it probably exaggerates differences between layers. The slab's free faces can set its gap. The melt's height is fixed by an assumed volume for each oxide, which the added thickness mostly repeats.", "note": "This is one small glass. Its step scatters from glass to glass by 0.6 to 1.2 V, depending on the layer, so only the mean of many is a prediction. A state's shares are as our DFT code divides it among the atoms, and another division would give other shares.", "caution": "Some of these results are doubtful; see the notes after them.", "zero_of_the_shifts": "The blank only adds HfO₂ to HfO₂, which should shift nothing, yet its vacuum step lies 0.26 ± 0.05 V from that of the stack with no layer, for an unknown cause. So the zero of these shifts is unsure by about that much, and those from the blank were mostly more negative than the measured ones.", "threshold_shift_of_all_cells_V": {"mean": -1.34, "standard_error": 0.082, "cells": 127, "mean_from_the_stack_with_no_layer": -1.087}, "r2SCAN": {"vacuum_step_hafnia_less_silica_eV": -0.591, "slab_gap_eV": 4.408, "highest_filled_state_shares": {"O": 0.94, "Si": 0.04, "Hf": 0.01, "Na": 0.01, "Dy": 0.0}, "lowest_empty_state_shares": {"O": 0.41, "Si": 0.01, "Hf": 0.57, "Na": 0.01, "Dy": 0.01}, "threshold_shift_V": -1.002, "largest_force_left_eV_per_angstrom": 0.159, "dopants": {"Dy": {"effective_coordination_number": 5.18, "oxygen_bond_angstrom": 2.225, "share_of_its_oxygens_on_Si": 0.27, "share_of_its_oxygens_on_Hf": 0.73}, "Na": {"effective_coordination_number": 4.52, "oxygen_bond_angstrom": 2.428, "share_of_its_oxygens_on_Si": 0.62, "share_of_its_oxygens_on_Hf": 0.42}}, "Si_O_Si_bridges": 46, "oxygens_on_one_Si": 5, "O_O_bonds": 0}, "structure_from_the_learned_potentials": {"cell_angstrom": [10.5, 10.5, 28.0], "elements": "O O O Si O O Si O O Si Si Si O O Si Si O Si O Si O Si Si Si O O Si O Si O O O Si Si O O Si O O Si O O Si O O O O O O O O O O Si O Si Si O O Si O O O O O O O O Si O O O O O O O Hf Hf Hf Hf Hf Hf O Hf O Hf O O O O Hf O Hf O O O Hf O O Hf O O O O O O Hf Hf O O O O Hf Hf O O O O O O O O O O Hf O O O O O Hf Hf Hf Hf O Hf O Hf O O O O O Hf O Na Dy Na O O Na Na Na Dy O O O Na", "tags": "10010000100000111011110111110010001010000100001011110011000110000111010121122221211111121222112222112211111121212121211121222121221122221212122111111111111111", "positions_angstrom": [[0.958, 9.724, 12.614], [1.394, 6.51, 7.31], [8.62, 4.161, 5.052], [0.947, 6.48, 10.654], [8.257, 10.079, 8.592], [5.277, 7.773, 5.524], [3.845, 8.242, 6.092], [9.301, 0.424, 6.49], [4.957, 8.29, 10.098], [4.896, 7.31, 8.802], [1.675, 0.043, 8.678], [8.517, 4.153, 8.18], [9.757, 8.275, 7.223], [2.667, 0.768, 7.641], [8.123, 9.806, 10.144], [6.288, 1.58, 11.248], [4.727, 1.414, 11.725], [6.628, 7.547, 6.378], [4.509, 5.868, 9.448], [2.104, 9.336, 11.494], [3.772, 2.271, 9.548], [7.768, 7.581, 11.799], [4.367, 3.67, 6.095], [4.787, 8.113, 11.734], [9.53, 10.175, 10.914], [10.317, 5.802, 11.548], [8.967, 4.893, 11.313], [1.672, 7.827, 11.15], [2.022, 5.938, 5.927], [6.277, 7.185, 7.945], [7.937, 8.199, 10.318], [3.202, 4.806, 5.96], [3.911, 0.792, 6.63], [8.727, 9.536, 7.141], [6.322, 2.374, 9.754], [3.847, 7.892, 7.696], [9.806, 9.693, 12.459], [3.892, 2.138, 5.672], [4.679, 3.568, 7.684], [0.535, 7.675, 8.03], [0.061, 2.708, 6.221], [6.95, 2.233, 12.534], [7.195, 4.681, 5.722], [7.486, 8.92, 6.31], [1.434, 8.998, 8.274], [0.747, 5.16, 5.21], [9.274, 0.215, 13.525], [3.81, 9.864, 5.849], [0.087, 6.957, 9.379], [6.943, 0.124, 10.867], [6.321, 8.117, 12.322], [2.182, 2.318, 11.843], [7.202, 4.192, 7.26], [10.064, 4.243, 5.872], [7.776, 5.963, 11.861], [3.769, 5.448, 10.838], [5.148, 2.332, 8.613], [7.341, 6.294, 5.661], [0.371, 0.977, 8.476], [3.573, 2.459, 11.159], [2.06, 10.387, 10.256], [2.702, 7.331, 5.338], [9.688, 4.899, 7.323], [8.979, 2.593, 8.297], [5.714, 4.137, 5.244], [2.18, 5.435, 10.513], [4.243, 4.027, 11.443], [8.542, 4.716, 9.708], [9.943, 1.676, 7.345], [4.231, 6.566, 11.991], [5.21, 1.019, 7.626], [3.622, 9.224, 12.086], [9.933, 0.943, 22.948], [9.796, 1.518, 15.846], [8.06, 6.996, 17.088], [1.184, 3.336, 20.932], [2.936, 4.754, 21.413], [1.184, 2.091, 22.52], [8.19, 7.336, 22.523], [1.177, 8.501, 18.757], [6.436, 4.755, 21.413], [8.326, 3.268, 18.812], [6.242, 5.685, 15.228], [8.139, 8.289, 18.771], [1.149, 10.108, 17.35], [3.117, 0.494, 17.415], [1.236, 7.194, 17.146], [8.195, 8.585, 20.94], [6.717, 0.719, 15.353], [1.186, 5.864, 21.133], [9.937, 10.0, 21.426], [1.187, 8.586, 20.94], [1.18, 3.363, 18.852], [9.926, 7.323, 18.983], [9.94, 8.632, 22.902], [2.935, 8.634, 22.896], [8.185, 2.089, 22.518], [2.933, 3.386, 22.888], [2.952, 1.173, 15.631], [6.502, 5.673, 17.31], [9.934, 3.385, 22.893], [4.684, 0.616, 21.129], [9.888, 9.785, 19.294], [2.96, 7.262, 18.957], [6.442, 9.682, 19.221], [4.584, 4.511, 17.291], [4.698, 8.33, 18.802], [2.828, 5.884, 17.409], [4.687, 5.868, 21.125], [9.934, 4.571, 19.274], [6.433, 3.385, 22.884], [1.28, 4.455, 17.186], [2.933, 10.002, 21.422], [6.435, 0.294, 17.275], [2.94, 6.191, 22.941], [6.441, 4.211, 19.178], [8.187, 0.612, 21.134], [2.702, 2.108, 18.58], [10.156, 2.091, 18.721], [2.905, 4.58, 19.291], [2.935, 0.946, 22.944], [4.684, 7.042, 17.017], [1.183, 0.614, 21.135], [4.682, 3.342, 20.929], [6.435, 10.003, 21.421], [7.815, 1.531, 18.069], [6.437, 6.192, 22.94], [5.035, 1.632, 17.845], [8.191, 3.336, 20.932], [8.188, 5.865, 21.129], [4.617, 6.79, 15.023], [4.532, 3.279, 18.805], [4.684, 2.091, 22.514], [4.688, 7.338, 22.519], [9.936, 6.19, 22.945], [9.937, 4.751, 21.417], [4.86, 8.523, 14.339], [1.187, 7.337, 22.524], [2.956, 5.775, 15.353], [6.438, 8.634, 22.893], [2.97, 9.76, 19.272], [4.686, 8.59, 20.937], [6.433, 0.945, 22.942], [9.734, 0.516, 17.53], [4.68, 9.648, 17.215], [2.678, 3.43, 15.37], [8.242, 1.867, 14.33], [1.029, 0.53, 14.686], [8.221, 9.614, 17.17], [6.374, 7.075, 18.937], [4.535, 0.274, 14.134], [6.283, 4.44, 12.864], [7.288, 8.901, 14.765], [9.946, 5.902, 17.381], [9.108, 3.592, 12.175], [8.146, 4.37, 17.167], [8.963, 8.277, 12.702], [0.118, 2.162, 11.105]]}, "structure_after_r2SCAN": {"cell_angstrom": [10.5, 10.5, 28.0], "elements": "O O O Si O O Si O O Si Si Si O O Si Si O Si O Si O Si Si Si O O Si O Si O O O Si Si O O Si O O Si O O Si O O O O O O O O O O Si O Si Si O O Si O O O O O O O O Si O O O O O O O Hf Hf Hf Hf Hf Hf O Hf O Hf O O O O Hf O Hf O O O Hf O O Hf O O O O O O Hf Hf O O O O Hf Hf O O O O O O O O O O Hf O O O O O Hf Hf Hf Hf O Hf O Hf O O O O O Hf O Na Dy Na O O Na Na Na Dy O O O Na", "tags": "10010000100000111011110111110010001010000100001011110011000110000111010121122221211111121222112222112211111121212121211121222121221122221212122111111111111111", "positions_angstrom": [[0.954, 9.762, 12.6], [1.394, 6.51, 7.31], [8.62, 4.161, 5.052], [0.964, 6.484, 10.645], [8.257, 10.079, 8.592], [5.277, 7.773, 5.524], [3.845, 8.242, 6.092], [9.301, 0.424, 6.49], [5.045, 8.227, 10.134], [4.896, 7.31, 8.802], [1.675, 0.043, 8.678], [8.517, 4.153, 8.18], [9.757, 8.275, 7.223], [2.667, 0.768, 7.641], [8.128, 9.758, 10.138], [6.335, 1.615, 11.132], [4.8, 1.464, 11.684], [6.628, 7.547, 6.378], [4.521, 5.851, 9.415], [2.054, 9.379, 11.429], [3.784, 2.288, 9.564], [7.9, 7.459, 11.716], [4.367, 3.67, 6.095], [4.845, 8.235, 11.869], [9.526, 10.154, 10.905], [10.402, 5.714, 11.54], [9.08, 4.771, 11.313], [1.6, 7.865, 11.147], [2.022, 5.938, 5.927], [6.277, 7.185, 7.945], [8.042, 8.136, 10.248], [3.202, 4.806, 5.96], [3.911, 0.792, 6.63], [8.727, 9.536, 7.141], [6.377, 2.364, 9.645], [3.847, 7.892, 7.696], [9.817, 9.624, 12.43], [3.892, 2.138, 5.672], [4.679, 3.568, 7.684], [0.535, 7.675, 8.03], [0.061, 2.708, 6.221], [7.011, 2.494, 12.237], [7.195, 4.681, 5.722], [7.486, 8.92, 6.31], [1.434, 8.998, 8.274], [0.747, 5.16, 5.21], [9.162, 0.075, 13.5], [3.81, 9.864, 5.849], [0.09, 6.934, 9.368], [6.959, 0.116, 10.863], [6.493, 7.999, 12.234], [2.268, 2.397, 11.938], [7.202, 4.192, 7.26], [10.064, 4.243, 5.872], [7.904, 5.84, 11.849], [3.803, 5.506, 10.825], [5.148, 2.332, 8.613], [7.341, 6.294, 5.661], [0.371, 0.977, 8.476], [3.628, 2.516, 11.177], [1.884, 10.506, 10.265], [2.702, 7.331, 5.338], [9.688, 4.899, 7.323], [8.979, 2.593, 8.297], [5.714, 4.137, 5.244], [2.222, 5.485, 10.483], [4.276, 4.076, 11.421], [8.602, 4.653, 9.723], [9.943, 1.676, 7.345], [4.235, 6.604, 12.006], [5.21, 1.019, 7.626], [3.606, 9.38, 11.719], [9.764, 1.252, 22.374], [9.866, 1.912, 15.438], [7.856, 7.323, 16.485], [1.015, 3.645, 20.358], [2.767, 5.063, 20.839], [1.014, 2.4, 21.946], [8.02, 7.645, 21.949], [1.029, 8.784, 18.173], [6.267, 5.064, 20.839], [8.172, 3.583, 18.262], [6.058, 5.806, 14.723], [7.969, 8.588, 18.203], [1.012, 10.4, 16.812], [3.002, 0.818, 16.901], [1.082, 7.486, 16.553], [8.026, 8.894, 20.367], [6.614, 0.971, 14.836], [1.016, 6.173, 20.559], [9.767, 10.309, 20.852], [1.018, 8.894, 20.366], [1.0, 3.668, 18.281], [9.756, 7.627, 18.373], [9.77, 8.941, 22.328], [2.766, 8.943, 22.322], [8.016, 2.398, 21.944], [2.764, 3.695, 22.314], [2.851, 1.467, 15.127], [6.332, 5.942, 16.791], [9.765, 3.694, 22.319], [4.515, 0.924, 20.555], [9.743, 10.074, 18.744], [2.802, 7.55, 18.365], [6.281, 9.982, 18.646], [4.434, 4.843, 16.779], [4.524, 8.624, 18.212], [2.635, 6.135, 16.829], [4.518, 6.177, 20.551], [9.769, 4.898, 18.687], [6.264, 3.694, 22.31], [1.076, 4.746, 16.606], [2.764, 10.311, 20.848], [6.299, 0.61, 16.739], [2.771, 6.5, 22.367], [6.282, 4.523, 18.616], [8.018, 0.921, 20.56], [2.537, 2.428, 18.035], [9.979, 2.385, 18.282], [2.707, 4.895, 18.713], [2.766, 1.254, 22.37], [4.498, 7.346, 16.378], [1.014, 0.922, 20.561], [4.513, 3.651, 20.356], [6.265, 10.312, 20.848], [7.685, 1.862, 17.475], [6.268, 6.501, 22.366], [4.891, 1.931, 17.336], [8.022, 3.645, 20.358], [8.018, 6.174, 20.555], [4.443, 6.857, 14.442], [4.35, 3.584, 18.253], [4.514, 2.4, 21.94], [4.519, 7.647, 21.946], [9.766, 6.499, 22.372], [9.767, 5.06, 20.844], [4.718, 8.598, 13.573], [1.018, 7.646, 21.95], [2.785, 5.908, 14.774], [6.269, 8.943, 22.319], [2.829, 10.047, 18.7], [4.517, 8.899, 20.363], [6.263, 1.254, 22.368], [9.604, 0.834, 17.062], [4.545, 9.946, 16.613], [2.141, 3.611, 14.389], [8.335, 2.011, 13.912], [0.963, 0.622, 14.429], [8.102, 9.932, 16.641], [6.191, 7.375, 18.37], [4.453, 0.452, 13.806], [6.186, 4.542, 12.769], [7.398, 9.022, 14.495], [9.765, 6.202, 16.774], [9.353, 3.463, 12.158], [7.99, 4.687, 16.62], [9.127, 8.137, 12.603], [0.318, 2.039, 10.925]]}, "notes_on_the_results": {"known_limit": "Where our DFT code holds a lanthanide's 4f shell in the core, it uses pslibrary's PAW files with an added f projector. That projector was set by agreement with VASP, so a repeat in VASP isn't wholly independent. "}, "run_times": ["melt and quench of 2 cells with the learned potential PET-MAD, 64 runs (158 atoms): 2,603 to 5,170 s each on 4 vCPUs (AMD EPYC, Intel Xeon).", "r²SCAN relaxation in our DFT code, 127 runs (158 atoms): 119 to 779 s each on 16 vCPUs (AMD EPYC, Intel Xeon).", "HSE06 single point in our DFT code, 4 runs (158 atoms): 431 to 1,361 s each on 16 vCPUs (AMD EPYC, Intel Xeon)."]}